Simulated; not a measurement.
{"formula": "CsRbSnI4", "space_group": "I4mm", "property": "band gap", "method": {"name": "HSE06, without phonons or spin–orbit coupling, but for the values that name the coupling", "program": "dft", "known_error": "In our tests on 31 oxides and halides of Zn, Cd, Ga, In, Ge, Sn or Sb, HSE06's gap was nearly always narrower than the measured one, by 0.55 eV on average."}, "notes": ["The change that spin–orbit coupling makes to the gap is from HSE06 made self-consistent with it.", "If this is a halide perovskite, its gap with the coupling is far too narrow: in our tests by 0.5 eV with germanium, and in static cubic cells by 1.1 to 2.1 with tin and 1.5 with lead.", "Coordinates of k are in the reciprocal axes of the conventional cell."], "structure": {"cell": {"a": 6.091, "c": 18.753}, "sites": [["Cs", "2a", 0, 0, 0], ["Rb", "2a", 0, 0, 0.2733], ["Sn", "2a", 0, 0, 0.6367], ["I", "2a", 0, 0, 0.4668], ["I", "2a", 0, 0, 0.8025], ["I", "4b", 0, 0.5, 0.1401]], "relaxed_in": "r²SCAN+rVV10", "starting_structure": "a calculated one from the Alexandria database"}, "values": {"band_gap_eV": 1.17, "gap_type": "direct", "valence_top_at": "zone-boundary point k = (0.5, 0.5, 0)", "conduction_bottom_at": "zone-boundary point k = (0.5, 0.5, 0)", "least_direct_gap_eV": 1.17, "band_gap_with_spin_orbit_eV": 0.94, "least_direct_gap_with_spin_orbit_eV": 0.94}, "ground_state": {"method": "r²SCAN+rVV10", "program": "dft", "energy_above_hull_meV_per_atom": 49, "band_gap_eV": 0.94, "band_gap_with_spin_orbit_eV": 0.73, "magnetic_order": "none"}, "run_times": {"this_property": ["HSE06 single point with band energies, 2 runs (7 atoms): 9 s (16 k-points, bands at 1 k-point) and 36 s (75 k-points, bands at 3 k-points) on 16 vCPUs (Intel Xeon).", "HSE06+SOC single point with band energies (7 atoms, 16 k-points, bands at 1 k-point): 65 s on 16 vCPUs (Intel Xeon).", "Together these used 29 vCPU-minutes."]}}